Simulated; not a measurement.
{"formula": "Ru2MnSi", "space_group": "Fm-3m", "property": "surface energy and work function", "of": {"face": "(1 1 1)", "terminations": ["Ru, with Si at 0.84 Å beneath it as cut", "Mn, with Ru at 0.86 Å beneath it as cut"]}, "method": {"name": "r²SCAN on a slab", "program": "dft", "known_error": "In our r²SCAN tests on four faces of Fe and Ni, work functions were 0.25 to 1.0 eV too low, and Fe's mean surface energy matched measurement; other magnets' are untested."}, "notes": ["Those differ slightly, which adds to the error of any difference between the runs, and can by itself fail a check.", "The slab was started in the crystal's magnetic order, and no other was tried at the face.", "The surface stress is rough: in our test on one face of a metal, it went from 0.8 to 1.9 N/m with the mesh and the thickness.", "The moments are sizes, for each element's outermost atoms, however deep those lie. Each is within a sphere whose radius is about 0.4 of its atom's shortest bond, so a change in that bond at the face changes the value by that alone.", "The cut breaks 26.7 Ru–Mn (2.54 to 2.55 Å), 20.0 Mn–Si (2.94 Å), 20.0 Ru–Ru (2.95 Å) and 13.4 Ru–Si (2.56 Å) bonds per nm², for the two new faces together.", "The slab's two sides differ, so its energy and stress are their means, and any pair of numbers is in the order of the terminations.", "The slab is bare and stoichiometric. A learned potential (PET-OMat) chose its cut and starting positions, from which r²SCAN relaxed it, with its middle held. A reconstruction may have been missed, and no other thickness was tried.", "The remaining notes are on the crystal's structure and ground state.", "r²SCAN can give a metal moments that are too large, or that the real one lacks, and can choose the wrong order."], "caution": "The crystal's structure or ground state is in some doubt; see the notes after the results.", "structure": {"cell": {"a": 5.883}, "sites": [["Ru", "8c", 0.25, 0.25, 0.25], ["Mn", "4a", 0, 0, 0], ["Si", "4b", 0.5, 0.5, 0.5]], "relaxed_in": "r²SCAN", "starting_structure": "a calculated one from the Materials Cloud three-dimensional crystals database, as copied in the data set Massive Atomic Diversity", "slab": {"atoms": 16, "thickness_A": 13.6, "surface_cell": {"a": 4.16, "b": 4.16, "gamma": 120.0}}}, "values": {"mean_surface_energy_J_per_m2": 2.73, "work_function_eV": [4.1, 4.2], "mean_tensile_surface_stress_averaged_over_directions_N_per_m": 4.1, "outer_atoms_move_out_from_slab_middle_A": [{"Ru": -0.17}, {"Mn": 0.11}], "moment_within_spheres_of_topmost_atoms_μB": [{"Mn": 2.96}, {"Mn": 4.06}], "their_moment_within_spheres_in_the_crystal_μB": [{"Mn": 3.29}, {"Mn": 3.29}]}, "ground_state": {"method": "r²SCAN", "program": "dft", "energy_above_hull_meV_per_atom": 0, "magnetic_order": "antiferromagnetic"}, "notes_on_the_results": {"notes": ["Another cut of this face gives 3.08 J/m².", "Another cut of this face gives 3.02 J/m², as the mean of its two sides.", "The remaining notes are on the crystal's structure and ground state.", "In its magnetic order, a distortion shifts atoms by up to 0.01 Å, which is averaged out in the structure that is given."]}, "run_times": {"this_property": ["The learned potential PET-OMat, first guess at the structure, which DFT may not use (8 atoms): 10 s on 4 vCPUs (Intel Xeon).", "The learned potential PET-OMat, screening and relaxations of candidate slabs, 3 runs (at most 96 atoms): from 20 s (1 face) to 60 s (7 faces) on 16 vCPUs, summing to 1.7 min.", "r²SCAN relaxation in a fixed cell, 4 runs (spin-polarised, cell with vacuum, 5 steps): from 25 s (16 atoms, 81 k-points) to 87 s (32 atoms, 45 k-points) on 16 vCPUs (AMD EPYC), summing to 4.2 min.", "r²SCAN single point, 8 runs (spin-polarised): from 20 s (8 atoms, 2,048 k-points) to 2.4 min (32 atoms, 104 k-points, cell with vacuum) on 16 vCPUs (AMD EPYC), summing to 8.2 min.", "r²SCAN relaxation in a fixed cell (16 atoms, 81 k-points, spin-polarised, cell with vacuum, 4 steps): 83 s on 16 vCPUs (AMD EPYC).", "r²SCAN single point (16 atoms, 169 k-points, spin-polarised, cell with vacuum): 54 s on 16 vCPUs (AMD EPYC).", "Together these used 4.4 vCPU-hours.", "These runs were for 5 cuts of its faces together."]}}